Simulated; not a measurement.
{"property": "charge levels of a point defect", "host": "bulk 2H-MoS₂", "formula": "MoS2", "space_group": "P6_3/mmc", "defect": "P on a site of S", "symbol": "P_S", "method": "The defects' values and the gaps are calculated by DFT, and not measured. The main ones are the hybrid HSE06's, with r²SCAN's beside them where those were obtained. The program is the DFT code, a plane-wave PAW code, at 420 eV, with one mean-value k-point in each supercell. In every functional the cell is held at the measured lattice, and the host's sites and the distances between them are r²SCAN's. At each charge r²SCAN relaxed many starts in the small cell (sites, bonds made or broken, spins and random moves), and the best of those in the main cell. HSE06 then relaxed the best few at the charges that might be stable, with further starts where a carrier might settle on one atom. Charged cells have Kumagai and Oba's correction (Phys. Rev. B 89, 195205), by our own code, with the static permittivity. Band edges are the perfect crystal's in the same functional, a hybrid's from a coarse mesh plus r²SCAN's change to a fine one, and they aren't shifted to the measured gap. As a check of the size, r²SCAN's lowest structures were relaxed again in the large cell. There is no spin–orbit coupling, dispersion term or vibrational energy. Each run's spin is collinear and fixed. Open shells with no net spin were tried only on dangling bonds in a covalent crystal, or where some moments had turned over by themselves. Holes on separate anions were mostly tried only with parallel spins, so their net spin is undecided.", "known_error": "Against 60 measured levels of pairs, most of them in Si and none a deep one in an oxide, this method's HSE06 missed by 0.09 eV on average and by at most 0.42, so close levels or spins may be in the wrong order, and 14 of the 60 came out metastable or at or beyond a band's edge. Against 18 measured binding energies HSE06 missed by 0.21 eV on average and by at most 0.74, nearly always binding too strongly. Other functionals' values weren't checked against measurements. Levels in wide-gap oxides and nitrides are probably less sure, since they move with the share of exact exchange. The large cell moved about 95% of r²SCAN's levels and bindings by 0.09 eV or less, though it tends to move a layered host's further. Searching 61 defects again, with three times the random moves, found a lower state in HSE06 for 5 of them, by 0.2 to 0.5 eV, and at 7 of 183 stable charges.", "definitions": "Each charge has the lowest sites, shape and spin that were found for it, so a level may join states on unlike sites. Levels are thermodynamic. Stable charges, structures and unlabelled values are HSE06's. A level at or just beyond an edge is of a localised state, and may lie inside the real gap, above all where HSE06's is too narrow. Another functional's values are for the same charges, from its own valence band, and may lie outside its own gap. They're left out where no such state was obtained in it, or its lowest isn't counted. A state isn't counted if a carrier has over 30% of its weight spread on the far half of the atoms, so shallow, hydrogen-like levels are missing, and such a donor or acceptor shows as charged across the gap. Nor is one in which the host breaks down at an extreme charge, by joining its anions with more holes than the parts bring or by further atoms leaving their sites, though most that have a milder charge's shape do count, as do most pairs with v_O at +2. Such states weren't searched in full. A state's energy is its cell's less the perfect cell's, with its electrons exchanged at the valence band's top and no reservoir for its atoms. Its nearest atoms are in Å from its middle. An atom's moment is the spin in its share of the cell, which can be a neighbour's dangling bond's. A small v is a vacancy.", "notes_with_values_in_HSE06_unless_they_name_another_method": ["Some of these results are doubtful; see the notes after them."], "band_gap_eV": {"HSE06": 1.44, "r2SCAN": 1.0}, "stable_charges_in_HSE06": [-1], "charge_transition_levels": [], "states": [{"method": "HSE06", "charge": -1, "stable_for_fermi_levels_eV": [0.0, 1.44], "net_spin_μB": 0, "structure": "One P lies on a 3-fold site of S, with 3 Mo at 2.43 Å and 1 S at 3.14 Å.", "energy_eV": {"HSE06": 148.218}, "of_which_Kumagai_Oba_correction_eV": 0.136, "nearest_atoms": ["P 0.00 0.00 0.00", "Mo 1.58 -0.91 1.60", "Mo -1.58 -0.91 1.60", "Mo 0.00 1.83 1.60", "S 0.00 0.00 3.14", "S 1.58 -2.73 0.06", "S -1.58 -2.73 0.06", "S 1.58 2.73 0.06", "S -3.16 0.00 0.06", "S 3.16 0.00 0.06", "S -1.58 2.73 0.06"]}], "search": {"charges_tried": [-3, -2, -1, 0, 1], "r2SCAN_relaxations_in_the_small_cell": 221, "r2SCAN_relaxations_in_the_main_cell": 5, "HSE06_relaxations": 2}, "host_crystal": {"lattice": "measured (Physical Review B 65, 0921051, 2002), with the atoms relaxed in r²SCAN", "primitive_cell_Å": ["3.1690 0.0000 0.0000", "-1.5845 2.7444 0.0000", "0.0000 0.0000 12.3240"], "atoms_Å": ["Mo 0.0000 1.8296 3.0810", "Mo 1.5845 0.9148 9.2430", "S 0.0000 1.8296 7.6898", "S 1.5845 0.9148 4.6342", "S 1.5845 0.9148 1.5278", "S 0.0000 1.8296 10.7962"], "static_permittivity_in_r2SCAN_xx_yy_zz": [14.9, 14.9, 6.0], "supercells": {"small": {"atoms": 72, "nearest_image_Å": 11}, "main": {"atoms": 120, "nearest_image_Å": 12.7, "matrix": [[4, 0, 0], [0, -1, -1], [3, 5, 0]], "k_point": [0.23, 0.27, 0.25]}, "large": {"atoms": 240, "nearest_image_Å": 17.6}}}, "notes_on_the_results": {"notes_with_values_in_HSE06_unless_they_name_another_method": ["P_S(0) has a state whose carrier is too diffuse for this cell (32% of it is on the far half of the atoms), which isn't counted. As the cell gives it, it would be stable by up to 0.11 eV, so a level near that band may be missing."]}, "run_times": ["search of many r²SCAN relaxations, four at a time, in the small cell, 5 runs (72 atoms): 490 to 1,841 s each on 16 vCPUs (AMD EPYC).", "r²SCAN relaxation, in the main cell, 6 runs: 50 to 116 s each on 8 vCPUs (AMD EPYC).", "HSE06 band edges, in the primitive cell (6 atoms): 14 s on 32 vCPUs (AMD EPYC).", "r²SCAN band edges, in the primitive cell, 2 runs (6 atoms): 10 s each on 32 vCPUs (AMD EPYC).", "HSE06 relaxation, in the main cell, 3 runs: 6 to 10 s each on one H100.", "r²SCAN relaxation, in the large cell: 50 s on 32 vCPUs (AMD EPYC).", "r²SCAN relaxation, in the large cell, 2 runs: 5 to 8 s each on one H100."]}